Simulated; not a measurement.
{"formula": "LaSc3S6", "space_group": "P2_1/m", "property": "band gap", "method": {"name": "HSE06, without phonons or spin–orbit coupling, but for the values that name the coupling", "program": "dft", "known_error": "In our tests on 150 semiconductors to which it gave 1 to 4 eV, HSE06 missed the measured gap by 0.3 eV on average, and was up to about 1 eV too narrow in ionic ones."}, "values": {"band_gap_eV": 1.45, "gap_type": "direct", "valence_top_at": "Γ", "conduction_bottom_at": "Γ", "least_direct_gap_eV": 1.45, "band_gap_with_spin_orbit_eV": 1.44}, "structure": {"cell": {"a": 10.72, "b": 3.838, "c": 10.926, "beta": 109.42}, "sites": [["La", "2e", 0.0553, 0.25, 0.2008], ["Sc", "2e", 0.1612, 0.25, 0.5912], ["Sc", "2e", 0.4513, 0.25, 0.3364], ["Sc", "2e", 0.6766, 0.25, 0.9986], ["S", "2e", 0.1286, 0.25, 0.9649], ["S", "2e", 0.3892, 0.25, 0.5536], ["S", "2e", 0.477, 0.25, 0.1117], ["S", "2e", 0.7189, 0.25, 0.7654], ["S", "2e", 0.7952, 0.25, 0.252], ["S", "2e", 0.9189, 0.25, 0.5847]], "relaxed_in": "r²SCAN", "starting_structure": "a calculated one from the Alexandria database"}, "ground_state": {"method": "r²SCAN", "program": "dft", "energy_above_hull_meV_per_atom": 32, "band_gap_eV": 0.97, "magnetic_order": "none"}, "notes_on_the_results": {"notes": ["The gap with spin–orbit coupling is HSE06's, less the 0.01 eV that the coupling takes from the gap in r²SCAN on this structure."]}, "run_times": {"this_property": ["HSE06 single point with band energies (20 atoms, 48 k-points, bands at 2 k-points): 38 s on 32 vCPUs (AMD EPYC).", "r²SCAN+SOC single point with band energies (20 atoms, 40 k-points, with a search for the band edges over many further k-points): 32 s on 16 vCPUs (AMD EPYC).", "Together these used 29 vCPU-minutes.", "Of these, the runs added for a study of the band edges with spin–orbit coupling (methods run: r²SCAN+SOC) used 8.5 vCPU-minutes.", "A calculation may also rest on runs that weren't added for it."]}}